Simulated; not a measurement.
{"formula": "Rb2S", "space_group": "Pnma", "property": "electronic permittivity and Born charges", "method": {"name": "HSE06 perturbation theory, with the ions held, on the structure from r²SCAN+rVV10", "program": "dft", "known_error": "In our tests of HSE06 on 19 crystals without moments, the electronic permittivity was typically 2% from the measured one, and at worst 35% too low."}, "notes": ["Those differ slightly, which adds to the error of any difference between the runs, and can by itself fail a check.", "The indices and the reflectance, at normal incidence, hold well below the gap and above the vibrations, and the polarisability is by Clausius and Mossotti's relation. A single permittivity is a mean over directions, and the single index and the reflectance follow from the mean electronic permittivity. The principal indices are listed lowest first, and the birefringence is their spread.", "Tensors have x along a and y in the plane of a and b, and a Born tensor is that of the atom at its site's listed position, with a row for each direction of the field. An element's sites are numbered in the structure's order.", "The structure's stability wasn't tested in HSE06.", "The remaining notes are on the crystal's structure and ground state.", "The gap in r²SCAN+rVV10 is typically 20 to 30% too narrow, by our tests."], "caution": "Some of these results are doubtful; see the notes after them.", "structure": {"cell": {"a": 8.141, "b": 5.066, "c": 9.916}, "sites": [["Rb", "4c", 0.0254, 0.25, 0.1759], ["Rb", "4c", 0.1501, 0.25, 0.5743], ["S", "4c", 0.2473, 0.25, 0.889]], "relaxed_in": "r²SCAN+rVV10", "starting_structure": "a calculated one from the Materials Project"}, "values": {"electronic_permittivity": 3.27, "refractive_index": 1.81, "principal_refractive_indices": [1.802, 1.805, 1.814], "birefringence": 0.011, "reflectance_below_the_gap": 0.083, "electronic_polarisability_Å3_per_formula_unit": 10.5, "electronic_permittivity_tensor": [[3.26, 0, 0], [0, 3.25, 0], [0, 0, 3.29]], "born_charges_e": [{"site": "Rb1", "mean": 1.14, "tensor": [[1.12, 0, 0.03], [0, 1.2, 0], [0.04, 0, 1.11]]}, {"site": "Rb2", "mean": 1.01, "tensor": [[1.03, 0, -0.04], [0, 0.95, 0], [-0.04, 0, 1.06]]}, {"site": "S", "mean": -2.16, "tensor": [[-2.15, 0, 0.01], [0, -2.16, 0], [-0.06, 0, -2.17]]}]}, "ground_state": {"method": "r²SCAN+rVV10", "program": "dft", "energy_above_hull_meV_per_atom": 0, "magnetic_order": "none"}, "notes_on_the_results": {"notes": ["The field's k-mesh was a little too coarse. So HSE06's response is corrected by two thirds of the change that r²SCAN shows from that mesh to a converged one, since HSE06's electronic permittivity changed by about that share in our tests. Uncorrected, the mean electronic permittivity is 3.24."]}, "run_times": {"this_property": ["HSE06 single point (12 atoms, 12 k-points): 6 s on 16 vCPUs (Intel Xeon).", "HSE06 DFPT permittivity and Born charges with their ground state (12 atoms, 12 k-points): 5.8 min on 32 vCPUs (Intel Xeon).", "r²SCAN DFPT permittivity and Born charges with their ground state (12 atoms, 12 k-points): 2.0 min on 4 vCPUs (Intel Xeon).", "r²SCAN DFPT permittivity and Born charges with their ground state (12 atoms, 54 k-points, further k-points of its own for the field's response): 78 s on 4 vCPUs (AMD EPYC).", "Together these used 3.4 vCPU-hours."]}}